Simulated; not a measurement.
{"formula": "KC2O2N5", "space_group": "P-1", "property": "effective masses", "method": {"name": "r²SCAN without spin–orbit coupling or phonons, as the bare bands' conductivity masses, averaged over each edge's carriers at 300 K", "program": "The DFT code and BoltzTraP2 26.3.1"}, "notes": ["A carrier's mass is the harmonic mean over directions.", "The distance to the next band is the least at one k-point, among the states within 0.1 eV of the edge.", "A density-of-states mass gives the effective density of states at 300 K, and can lie under the conductivity mass where a band isn't parabolic.", "Values are capped at 50 mₑ. A heavier mass is only rough, and the interpolation's noise can make it far too light.", "Coordinates of k are in the reciprocal axes of the conventional cell.", "The remaining notes are on the crystal's structure and ground state.", "The gap in r²SCAN is typically 20 to 30% too narrow, by our tests."], "caution": "Some of these results are doubtful; see the notes after them.", "structure": {"cell": {"a": 7.216, "b": 7.275, "c": 11.569, "alpha": 89.17, "beta": 73.1, "gamma": 64.59}, "sites": [["K", "2i", 0.0435, 0.4443, 0.1857], ["K", "2i", 0.348, 0.3284, 0.4481], ["C", "2i", 0.1064, 0.9255, 0.2928], ["C", "2i", 0.2996, 0.9335, 0.9945], ["C", "2i", 0.312, 0.804, 0.2023], ["C", "2i", 0.397, 0.7967, 0.0732], ["O", "2i", 0.0353, 0.652, 0.3791], ["O", "2i", 0.3553, 0.4517, 0.8746], ["O", "2i", 0.4448, 0.2359, 0.2005], ["O", "2i", 0.5061, 0.4008, 0.6687], ["N", "2i", 0.0056, 0.8708, 0.684], ["N", "2i", 0.0076, 0.1579, 0.6288], ["N", "2i", 0.0956, 0.1906, 0.9276], ["N", "2i", 0.12, 0.1104, 0.029], ["N", "2i", 0.1844, 0.8328, 0.5929], ["N", "2i", 0.1893, 1.0039, 0.5578], ["N", "2i", 0.2523, 0.0726, 0.8306], ["N", "2i", 0.3838, 0.909, 0.8706], ["N", "2i", 0.4073, 0.3553, 0.9697], ["N", "2i", 0.4684, 0.6554, 0.2351]], "relaxed_in": "r²SCAN", "starting_structure": "a measured one from the Crystallography Open Database"}, "values": {"electron_mass_mₑ": 23, "electron_masses_by_direction_mₑ": {"at 19° from the normal to the bc plane": 12, "along b": 22, "normal to the ab plane": "over 50"}, "electron_density_of_states_mass_mₑ": 11, "effective_density_of_conduction_states_at_300_K_per_cm3": 9.2e+20, "conduction_bottom_at": "zone-boundary point k = (0, 0, 0.5)", "distance_to_the_next_conduction_band_eV": 0.01, "hole_mass_mₑ": 27, "hole_masses_by_direction_mₑ": {"at 4° from a": 9.5, "at 7° from the normal to the ac plane": "over 50", "at 2° from the normal to the ab plane": "over 50"}, "hole_density_of_states_mass_mₑ": 15, "effective_density_of_valence_states_at_300_K_per_cm3": 1.5e+21, "valence_top_at": "zone-boundary point k = (0.5, 0, 0.5)", "distance_to_the_next_valence_band_eV": 0.06}, "ground_state": {"method": "r²SCAN", "program": "dft", "energy_above_hull_meV_per_atom": 669, "magnetic_order": "none"}, "notes_on_the_results": {"notes": ["Electrons, whose edge lies at the zone-boundary point k = (0, 0, 0.5): 11.8 mₑ at 19° from the normal to the bc plane, 21.8 along b and 530 normal to the ab plane, with a harmonic mean of 22.6. Their density-of-states mass, with all bands and valleys, is 11.1 mₑ. At the edge's own wavevector, the next band lies 0.17 eV higher. Among the states within 0.1 eV of the edge, that vertical distance falls to about 0.01 eV.", "Holes, whose edge lies at the zone-boundary point k = (0.5, 0, 0.5): 9.49 mₑ at 4° from a, 230 at 7° from the normal to the ac plane and 1100 at 2° from the normal to the ab plane, with a harmonic mean of 27.1. Their density-of-states mass, with all bands and valleys, is 15.3 mₑ. At the edge's own wavevector, the next band lies 0.16 eV lower. Among the states within 0.1 eV of the edge, that vertical distance falls to about 0.06 eV."], "on_the_method": {"known_error": "We have no test on bands as narrow as its electrons' and holes', whose masses depend strongly on the functional, and whose real carriers often hop as small polarons."}}, "run_times": {"this_property": ["r²SCAN single point with band energies, 4 runs (40 atoms, 24 k-points): from 22 s (bands at 56 k-points) to 63 s (bands at 320 k-points) on 16 vCPUs (AMD EPYC), summing to 3.0 min.", "BoltzTraP2, band interpolation and Boltzmann transport (40 atoms, 6 bands, 175 irreducible k-points): 5 s on 4 vCPUs (Intel Xeon).", "Together these used 49 vCPU-minutes."]}}